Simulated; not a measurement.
{"formula": "TbNi12B6", "space_group": "R-3m", "property": "electric field gradients and quadrupole couplings", "method": {"name": "r²SCAN", "program": "our DFT code", "known_error": "In our tests on 74 crystals, 83 quadrupole couplings of various elements lay typically 10% from the measured ones, and within 25% four times in five, though small ones can be far off."}, "notes": ["The gradients are for atoms at rest. Vzz is the tensor's principal value of largest size. A coupling is the size of eQVzz/h, for the isotope's tabulated quadrupole moment Q (Stone, IAEA, INDC(NDS)-0833, 2021). A site's number counts its element's sites in the structure's order.", "In our tests on five metals of lanthanides with 4f in the core, each relaxed in both codes, our DFT code's and VASP's gradients at atoms other than the lanthanide and Pt differed by up to a quarter, and small ones and their asymmetries by more.", "Any hyperfine field from the 4f moments of Tb is left out.", "The remaining notes are on the crystal's structure and ground state.", "Tb is calculated as trivalent, with its 4f electrons held in the core, so their moment and levels are left out. Its PAW file is pslibrary's, regenerated with an added f projector that was set by agreement with VASP."], "caution": "Some of these results are doubtful; see the notes after them.", "structure": {"cell": {"a": 9.418, "c": 7.313}, "sites": [["Tb", "3a", 0, 0, 0], ["Ni", "18g", 0.3694, 0, 0.5], ["Ni", "18h", 0.0889, 0.9111, 0.365], ["B", "18h", 0.1451, 0.8549, 0.6201]], "relaxed_in": "r²SCAN", "starting_structure": "a calculated one from the Materials Project"}, "values": {"sites": {"Tb": {"Vzz_1e21_V_per_m2": null}, "Ni1": {"Vzz_1e21_V_per_m2": 2.38, "asymmetry": 0.65, "isotope": "61Ni", "quadrupole_coupling_size_MHz": 9.32, "highest_NQR_line_MHz": 4.98}, "Ni2": {"Vzz_1e21_V_per_m2": -2.78, "asymmetry": 0.72, "isotope": "61Ni", "quadrupole_coupling_size_MHz": 10.9, "highest_NQR_line_MHz": 5.89}, "B": {"Vzz_1e21_V_per_m2": 0.6, "asymmetry": 0.47, "Vzz_axis": "at 81° to its shortest bond (to Ni)", "isotope": "11B", "quadrupole_coupling_size_MHz": 0.584, "highest_NQR_line_MHz": 0.303}}}, "ground_state": {"method": "r²SCAN", "program": "our DFT code", "energy_above_hull_meV_per_atom": 0, "magnetic_order_without_4f_moments": "none"}, "notes_on_the_results": {"notes": ["In 10²¹ V/m², Vzz comes out as −5.93 (asymmetry 0.00) at Tb. That isn't given as a value, since the 4f electrons are frozen as a round shell, which leaves out their own gradient.", "By Löwdin's projections, B's p orbital along the axis of Vzz holds 0.93 electrons, and the two across it 0.96 each on average. These counts move charge from anions to cations, so they compare only between sites with like neighbours, and to about 0.03 electron. In our tests an imbalance of under 0.2 electron followed the gradient poorly.", "The gradient at Ni1 and Ni2 is less sure than the known error says. In our repeats of gradients over 0.3 × 10²¹ V/m² that passed our other checks, our DFT code's and VASP's sizes differed by over a quarter at 17 of 48 sites of Ni and 12 of 44 of Ir, against 4% of all others.", "At Ni1 and Ni2, a coarser mesh of k-points may change the gradient by up to a quarter, or by 0.04 × 10²¹ V/m² where it is small."]}, "run_times": {"this_property": ["Our DFT code, r²SCAN single point with electric field gradients, 2 runs (19 atoms): 15 s (540 k-points) and 31 s (11×11×11 k-mesh) on 16 vCPUs (AMD EPYC).", "Our DFT code, r²SCAN single point (19 atoms, 540 k-points): 24 s on 16 vCPUs (AMD EPYC).", "Together these used 19 vCPU-minutes."]}}